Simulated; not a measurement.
{"step": "Al(CH3)2Cl* + RhCl(PF3)2* → Al(CH3)2Cl2* + Rh(PF3)2*", "face": "RhAl(110)", "about": "Part of a network of reactions for the thermal atomic layer deposition of RhAl on itself. The slab was cut from the crystal at rev-vdW-DF2's lattice (a = 2.990 Å), and is 6.4 Å thick, with its lowest 50% of atoms held and Al and Rh outermost. In rev-vdW-DF2 it had the lowest surface energy of 8 endings of 5 low-index faces that aren't polar, each in its smallest cell, at chemical potentials midway between those of the film's equilibria with its two neighbouring solids. In rev-vdW-DF2's tests of this slab with Cl, CO and an adatom, a finer k-mesh than the energies' moved an energy of adsorption by up to 0.04 eV (2.3%), a wider cell (where the site was the same) by 0.009 eV (0.5%), and more held layers by 0.06 eV (3.7%), where the percentages are of those energies' mean size.", "method": "Plane-wave PAW DFT in our DFT code. rev-vdW-DF2 made the structures and vibrations, from starts that learned potentials proposed, and r²SCAN+rVV10, optB88-vdW and RPBE are single points on those structures. optB88-vdW is close kin to rev-vdW-DF2, so their agreement shows little, and RPBE has no dispersion, so it binds large fragments too weakly. A star marks what is adsorbed. Each fragment is alone in its cell on a clean face, where a film that grows is crowded and rough. Energies are electronic, with no zero-point energy unless they say so. The slab is Al56Rh56, with its lowest 56 atoms held, in a cell of 1.77 nm² by 25 Å, with a dipole correction. Its k-mesh is 2×2 shifted for structures and 2×2 shifted for energies, which are extrapolated from a Gaussian smearing of 0.2 eV. Each energy had a search for lower electronic states. rev-vdW-DF2's also tested for a magnet, and the other methods have spin only where it found one. Wavenumbers are with the slab held still, so by the reduced mass the stretch of a bond to one of its atoms is too low, by up to about half where that atom is much the lighter. Reactants and products are each at their lowest found, and apart, from runs that aren't among those timed here. For a metal complex that any cycle doses, a whole silane, H2, O2, O3 and N2O, that is only among the forms in which it lands from the gas. Atoms count as bonded within 1.22 times the sum of their covalent radii plus 0.1 Å, and hollows of different stacking aren't told apart.", "search": "The learned potential PET-MAD began 36 scans and 80 guesses with the bonds half made, and refined the lowest. Another learned potential climbed from 32 copies of the lowest tops. DFT tried 1 of the lowest paths, and a lower one may exist. Moves between sites and conformers are taken to be faster than the step. One calculator jumped between all these structures, which is the likely cause of any warning on its trajectory's energy.", "known_errors": ["Against 15 barriers of small molecules on Ru, Rh, Ir and NiAl, derived from measurements (three are those of functionals that match molecular beams, one of them RPBE), the mean absolute error was 0.41 eV (46% of the mean size) in rev-vdW-DF2, 0.50 (55%) in r²SCAN+rVV10, 0.35 (39%) in optB88-vdW and 0.16 (18%) in RPBE. On average rev-vdW-DF2 put the 7 from the gas 0.56 eV (77%) too low, the 5 splittings on the surface 0.29 eV (31%) too low and the 3 recombinations 0.28 eV (22%) too high. In rev-vdW-DF2, 29 differences between them of over 0.2 eV (0.87 on average) were 58% off, and 86% had the right sign. So rev-vdW-DF2 missed our pass mark (0.2 eV and 25%, with differences under 50% off and 85% right in sign). RPBE met it. Trends between faces are barely tested. No measured case had a halogen, a precursor or a large ligand, or was on Mo or a silicide.", "In all 26 whole reactions that were checked against tabulated enthalpies (of metal halides, carbonyls and RuO₄), all four methods put the way from the gaseous precursor to the film too far uphill, by a mean 1.6 to 1.9 eV a molecule (47% to 57% of the mean size). Their spread doesn't show this error, and how it's shared among the steps is unknown.", "A random 162 steps were searched again on PET-MAD alone, about three times as hard and from another seed. In rev-vdW-DF2 its top was over 0.1 eV lower (about 14% of a typical barrier) in 24, and that much higher in 11. Only 10 of the lower ones were converged saddles that lead to the products, and those were at most 0.5 eV lower.", "As a test of the program alone, VASP made r²SCAN+rVV10 single points on the same structures for 1099 steps of smaller fragments without spin. Its barriers differed from our DFT code's by a mean 0.004 eV (0.6% of their mean size), and by at most 0.03."], "outcome": "On the lowest proposed path DFT couldn't converge this step's saddle, so the barrier is only an estimate, which may be too high or too low. The top is no stationary point: DFT relaxed it with its reacting coordinates held where PET-MAD's path was highest, and with springs on any other bond within the adsorbate that was about to part. Its distances from the slab were held too, as a first relaxation slid away from that point or was otherwise unsound. ", "reaction_energy_eV": {"rev-vdW-DF2": -0.42, "r²SCAN+rVV10": -0.39, "optB88-vdW": -0.56, "RPBE": -0.66, "range": "0.27 eV, 53% of their mean size (0.17 eV without RPBE)", "signs": "agree"}, "in_rev-vdW-DF2": {"apart": {"Al(CH3)2Cl*": "Al to 2 Al and 2 Rh; C to 1 Rh; Cl to 1 Al", "RhCl(PF3)2*": "Rh to 2 Al and 2 Rh; Cl to 1 Rh", "Al(CH3)2Cl2*": "Cl to 1 Rh (×2)", "Rh(PF3)2*": "Rh to 2 Al and 2 Rh"}, "at_the_top": {"bonds_to_the_slab_Å": {"Al1–Rh(s)": [2.57], "Al1–Al(s)": [2.99], "Cl10–Rh(s)": [2.46], "Rh11–Al(s)": [2.4, 3.08], "Rh11–Rh(s)": [2.66, 3.09], "Cl12–Al(s)": [2.31], "Cl12–Rh(s)": [2.76]}, "own_bonds_Å": {"Al1–C2": 2.02, "Al1–C6": 1.98, "Al1–Cl10": 2.71, "Cl10–Rh11": 2.62, "Al1–Cl12": 2.55, "Rh11–P14": 2.18, "F13–P14": 1.58, "P14–F15": 1.6, "P14–F16": 1.59, "Rh11–P18": 2.19, "F17–P18": 1.6, "P18–F19": 1.58, "P18–F20": 1.58}, "bader_charge_e": -1.16, "bader_charges_e": {"Al1": 2.14, "C2": -0.62, "C6": -0.68, "Cl10": -0.56, "Rh11": -0.52, "Cl12": -0.75, "F13": -0.79, "P14": 2.37, "F15": -0.82, "F16": -0.81, "F17": -0.82, "P18": 2.38, "F19": -0.81, "F20": -0.79}, "work_function_eV": {"clean": 5.02, "with_it": 5.3}, "d_band_centre_of_the_bonded_atoms_when_clean_eV": -1.62, "largest_move_of_a_slab_atom_Å": 0.2, "wavenumbers_cm-1": "110i 36i 15 20 30 34 43 46 56 58 65 80 87 109 120 151 157 159 162 174 178 192 194 208 214 224 246 250 260 270 322 340 348 357 477 488 528 549 588 618 637 704 752 762 790 797 810 832 1124 1167 1372 1382 1393 1402 2887 2912 2967 2985 2991 3001"}}, "notes": ["Whatever has over nine atoms other than H is in a wider cell than the rest. Each energy is taken against its own cell's clean slab.", "Past the top further bonds part, to give Al(CH3)2Cl* + RhCl(PF3)2*, so the path doesn't end at the equation's products, and any backward rate follows only from detailed balance."], "run_times": ["a search for a fragment's poses with the learned potential PET-MAD (122 atoms): 1,504 s on 16 vCPUs (Intel Xeon).", "a search for a step's saddles with the learned potential PET-MAD (132 atoms): 3,959 s on 16 vCPUs (AMD EPYC).", "rev-vdW-DF2 search for a saddle and its ends in our DFT code, with the learned potential PET-MAD choosing the steps (132 atoms): 7,383 s on 16 vCPUs (AMD EPYC).", "rev-vdW-DF2 relaxation of a slab in our DFT code (112 atoms): 67 s on 16 vCPUs (AMD EPYC).", "rev-vdW-DF2 single point on a slab in our DFT code, with a search for lower electronic states, 3 runs (112 to 132 atoms): 44 to 496 s each on 16 vCPUs (AMD EPYC).", "r²SCAN+rVV10 single point on a slab in our DFT code, with a search for lower electronic states, 2 runs (112 to 132 atoms): 207 to 288 s each on 16 vCPUs (AMD EPYC, Intel Xeon).", "optB88-vdW single point on a slab in our DFT code, with a search for lower electronic states, 2 runs (112 to 132 atoms): 58 to 59 s each on 16 vCPUs (AMD EPYC).", "RPBE single point on a slab in our DFT code, with a search for lower electronic states, 2 runs (112 to 132 atoms): 44 to 45 s each on 16 vCPUs (AMD EPYC).", "searches for saddles and their ends with a learned potential, and not DFT (132 atoms): 22 s on one shared H100.", "rev-vdW-DF2 relaxation of a held top in our DFT code, with the learned potential PET-MAD choosing the steps (132 atoms): 266 s on 16 vCPUs (Intel Xeon).", "rev-vdW-DF2 force constants of an adsorbate by finite differences in our DFT code, 4 runs (132 atoms): 869 to 2,582 s each on 16 vCPUs (AMD EPYC, Intel Xeon)."]}